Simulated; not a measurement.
{"formula": "Mg3CdTe4", "space_group": "P-43m", "property": "a dopant's or impurity's charge states, levels and formation energy", "of": {"defect": "Pt on Mg's site"}, "series": ["Guests on Mg's site in Mg3CdTe4 (P-43m)", "Pt on Mg's site in different crystals"], "results": {"r²SCAN+rVV10": {"method": {"name": "r²SCAN+rVV10 supercell at one k-point, searched from several starting structures in PBEsol, corrected for its size, and set against HSE06's band edges, with the energies of the states that are stable or nearly so from a larger supercell of 96 atoms", "program": "VASP 6.6.1 for the supercells and the alignment of the band edges, and our DFT code for the host's permittivities, gap in HSE06 and competing phases, with our own scripts for the search, the relaxations and the size correction", "known_error": "As it's run here, against 33 measured levels of 4d and 5d metals on a site (21 in Si or Ge), this method was 0.18 eV off on average, or 14% of the gap (35% at worst), and mostly too high, where guessing mid-gap is 26% off. Any that it didn't find in the gap (5) count as at its edge. That passed our mark. The tests of the method as it's run here weren't blind: the calculation, and our rules for which values count, were refined after results on those cases had been seen, though nothing was fitted to them. Formation energies were checked only for 8 interstitial 3d metals in Si, and were 0.43 eV (16%) from measured ones on average, and mostly too low.", "formation_energies": "They are VASP's, all raised by 0.04 eV, which is our DFT code's difference from it on single points at a charge of 0, each with its own elements. That is because VASP's PAW files here are lighter."}, "values": {"host_band_gap_in_HSE06_eV": 2.75, "stable_charges": [2, 1, 0, -1, -2], "transition_levels": [{"charges": "+2/+1", "above_valence_band_eV": 0.1, "below_conduction_band_eV": 2.65}, {"charges": "+1/0", "above_valence_band_eV": 0.68, "below_conduction_band_eV": 2.08}, {"charges": "0/-1", "above_valence_band_eV": 1.67, "below_conduction_band_eV": 1.09}, {"charges": "-1/-2", "above_valence_band_eV": 2.5, "below_conduction_band_eV": 0.25}], "formation_energy_with_fermi_level_at_valence_band_top_eV": {"+3": 3.18, "+2": 2.72, "+1": 2.83, "0": 3.5, "-1": 5.17, "-2": 7.67}, "formation_energy_with_fermi_level_in_mid_gap_eV": 3.5, "growth_for_these_energies": {"chemical_potentials_from_elements_at_0_K_eV": {"Pt": 0.0, "Mg": 0.0}}, "unpaired_electrons": {"+2": null, "+1": null, "0": null, "-1": 1, "-2": 0}, "capture_of_a_carrier": {"charge_before": -1, "captures": "hole", "zero_phonon_line_eV": 1.67, "relaxation_energy_eV": 0.28, "mean_phonon_energy_meV": 17, "huang_rhys_factor": 16.4, "classical_barrier_to_nonradiative_capture_eV": 1.72, "emission_peak_if_radiative_eV": 1.39, "emission_width_at_300_K_eV": 0.29}}, "bader_charges": {"method": "Bader's partition of r²SCAN+rVV10's density in our DFT code, on VASP's structures and spins, in units of e. They are usually much smaller than formal charges.", "by_the_cell's_charge": {"+2": {"guest": -0.29, "atom_that_it_replaces": 1.6, "nearest_neighbours": [{"element": "Te", "count": 4, "mean_charge": -0.62, "in_the_perfect_crystal": -1.36}]}, "+1": {"guest": -0.26, "atom_that_it_replaces": 1.6, "nearest_neighbours": [{"element": "Te", "count": 4, "mean_charge": -0.75, "in_the_perfect_crystal": -1.36}]}, "0": {"guest": -0.25, "atom_that_it_replaces": 1.6, "nearest_neighbours": [{"element": "Te", "count": 4, "mean_charge": -0.88, "in_the_perfect_crystal": -1.36}]}, "−1": {"guest": -0.39, "atom_that_it_replaces": 1.6, "nearest_neighbours": [{"element": "Te", "count": 4, "mean_charge": -0.97, "in_the_perfect_crystal": -1.36}]}, "−2": {"guest": -0.58, "atom_that_it_replaces": 1.6, "nearest_neighbours": [{"element": "Te", "count": 4, "mean_charge": -1.04, "in_the_perfect_crystal": -1.36}]}}}, "second_code": {"method": "Our DFT code repeated the stable states in r²SCAN+rVV10 as single points on VASP's structures and spins, with its own PAW files and its own energies of the elements. It then searched each for a lower electronic state, with the spin free and the atoms held. The structures, the band edges, any change in a larger supercell and any hydrogen-like estimate are taken from the first calculation, so those aren't checked.", "levels_above_valence_band": {"(+2/+1)": {"VASP_eV": 0.1, "dft_eV": 0.1, "difference_as_percent_of_the_gap": 0.0}, "(+1/0)": {"VASP_eV": 0.68, "dft_eV": 0.68, "difference_as_percent_of_the_gap": 0.0}, "(0/−1)": {"VASP_eV": 1.67, "dft_eV": 1.67, "difference_as_percent_of_the_gap": 0.3}, "(−1/−2)": {"VASP_eV": 2.5, "dft_eV": 2.53, "difference_as_percent_of_the_gap": 0.9}}, "formation_energy_from_the_elements_in_mid_gap": {"VASP_eV": 3.46, "dft_eV": 3.5, "difference_as_percent": 1.3}, "search_by_charge": {"+2": "It found no state more than 0.05 eV lower.", "+1": "It found no state more than 0.05 eV lower.", "0": "It found no state more than 0.05 eV lower.", "−1": "It found no state more than 0.05 eV lower.", "−2": "It found no state more than 0.05 eV lower."}}, "g0w0": {"method": "Our DFT code ran G₀W₀ from r²SCAN, without spin–orbit coupling, on the host's own cell, with a k-mesh of 3×3×3, and on the defect's closed shells, with the supercell's 48 sites and one k-point. A closed shell's quasiparticle gives the level with the atoms held, and our own code corrects that for the cell's size, taking its charge as a point. VASP's energy of the relaxation that follows is added where an electron leaves, and subtracted where one arrives. A level that takes several electrons at once is the mean of its steps. These levels weren't converged in the cell's size or checked against measurements, and a d or f level can depend strongly on the functional from which G₀W₀ starts.", "host's_gap_eV": 3.29, "levels": {"(+2/+1)": {"r²SCAN+rVV10's_level_as_percent_of_HSE06's_gap": 4, "G₀W₀'s_level_above_its_valence_band_eV": 0.21, "as_percent_of_its_gap": 6, "steps": [{"from_charge": 2, "to_charge": 1, "G₀W₀'s_level_with_the_atoms_held_eV": 0.4, "r²SCAN+rVV10's_relaxation_energy_eV": 0.27, "change_in_a_larger_supercell_eV": 0.08}]}, "(−1/−2)": {"r²SCAN+rVV10's_level_as_percent_of_HSE06's_gap": 91, "G₀W₀'s_level_above_its_valence_band_eV": 2.93, "as_percent_of_its_gap": 89, "steps": [{"from_charge": -2, "to_charge": -1, "G₀W₀'s_level_with_the_atoms_held_eV": 2.71, "r²SCAN+rVV10's_relaxation_energy_eV": 0.23, "change_in_a_larger_supercell_eV": -0.01}]}}}}, "HSE06": {"method": {"name": "HSE06 supercell at one k-point, with the atoms relaxed from where r²SCAN+rVV10 left them after a search in PBEsol, and corrected for its size, with r²SCAN+rVV10's changes of energy in a larger supercell of 96 atoms", "program": "Our DFT code, after the semilocal runs in VASP 6.6.1, with our own scripts for the search, the relaxations and the size correction", "known_error": "As it's run here, against 33 measured levels of 4d and 5d metals on a site (21 in Si or Ge), this method was 0.12 eV off on average, or 10% of the gap (32% at worst), and mostly too high, where guessing mid-gap is 26% off. Any that it didn't find in the gap (6) count as at its edge. That passed our mark. The tests of the method as it's run here weren't blind: the calculation, and our rules for which values count, were refined after results on those cases had been seen, though nothing was fitted to them."}, "values": {"host_band_gap_eV": 2.75, "stable_charges": [1, 0, -1, -2], "transition_levels": [{"charges": "+1/0", "above_valence_band_eV": 0.55, "below_conduction_band_eV": 2.2}, {"charges": "0/-1", "above_valence_band_eV": 1.54, "below_conduction_band_eV": 1.21}, {"charges": "-1/-2", "above_valence_band_eV": 2.52, "below_conduction_band_eV": 0.23}], "capture_of_a_carrier": {"charge_before": -1, "captures": "hole", "zero_phonon_line_eV": 1.54, "relaxation_energy_eV": 0.29, "mean_phonon_energy_meV": 17, "huang_rhys_factor": 16.5, "classical_barrier_to_nonradiative_capture_eV": 1.38, "emission_peak_if_radiative_eV": 1.26, "emission_width_at_300_K_eV": 0.29}}}, "DD-RSH-CAM": {"method": {"name": "DD-RSH-CAM supercell at one k-point, with the atoms relaxed from where r²SCAN+rVV10 left them after a search in PBEsol, and corrected for its size, with r²SCAN+rVV10's changes of energy in a larger supercell of 96 atoms", "program": "Our DFT code, after the semilocal runs in VASP 6.6.1, with our own scripts for the search, the relaxations and the size correction", "known_error": "As it's run here, against 31 measured levels of 4d and 5d metals on a site (21 in Si or Ge), this method was 0.17 eV off on average, or 13% of the gap (32% at worst), and mostly too high, where guessing mid-gap is 25% off. Any that it didn't find in the gap (6) count as at its edge. That passed our mark. It gave no value for 2 more. The tests of the method as it's run here weren't blind: the calculation, and our rules for which values count, were refined after results on those cases had been seen, though nothing was fitted to them."}, "values": {"host_band_gap_eV": 3.35, "stable_charges": [2, 1, 0, -1, -2], "transition_levels": [{"charges": "+2/+1", "above_valence_band_eV": 0.11, "below_conduction_band_eV": 3.24}, {"charges": "+1/0", "above_valence_band_eV": 0.68, "below_conduction_band_eV": 2.67}, {"charges": "0/-1", "above_valence_band_eV": 1.8, "below_conduction_band_eV": 1.55}, {"charges": "-1/-2", "above_valence_band_eV": 2.94, "below_conduction_band_eV": 0.41}], "capture_of_a_carrier": {"charge_before": -1, "captures": "hole", "zero_phonon_line_eV": 1.8, "relaxation_energy_eV": 0.31, "mean_phonon_energy_meV": 19, "huang_rhys_factor": 16.9, "classical_barrier_to_nonradiative_capture_eV": 1.77, "emission_peak_if_radiative_eV": 1.49, "emission_width_at_300_K_eV": 0.31}}}}, "agreement": "The functionals r²SCAN+rVV10, HSE06 and DD-RSH-CAM agree that this defect can turn positive (a donor level) or negative (an acceptor level), but not on its charges: in r²SCAN+rVV10 and DD-RSH-CAM it is stable at a charge of +2, +1, 0, −1 and −2; in HSE06 at +1, 0, −1 and −2. A level counts here however deep it is, and needn't dope the crystal. Of the levels that can be compared, (0/−1) differs most: r²SCAN+rVV10, HSE06 and DD-RSH-CAM put it 61%, 56% and 54% of the way up their gaps, and differ by 7% of the gap. These results aren't independent: the hybrids start from r²SCAN+rVV10's structures and spins, or from each other's, and try no other charge, and r²SCAN+rVV10 takes HSE06's band edges.", "formation_energy_from_the_elements_in_mid_gap": {"about": "The guest comes from its element at 0 K, and any atom that it replaces returns to its own, so no compound limits their chemical potentials. The Fermi level is in the middle of HSE06's gap, and each method has its own lowest charge there. The elements have r²SCAN's structures and magnetic orders in each method, but for weak moments and moves worth under 0.05 eV, and any change that r²SCAN found in a larger supercell is added in each. Unless it's noted otherwise, the r²SCAN and rev-vdW-DF2 values are VASP's, shifted by our DFT code's difference from it on single points in r²SCAN. The HSE06 value comes from the same code and supercells as its levels, with no dispersion forces. The rev-vdW-DF2 value comes from single points in VASP on r²SCAN's structures and spins, at each charge within 0.5 eV of the lowest in r²SCAN. HSE06's and rev-vdW-DF2's formation energies haven't been checked against measurements. HSE06's value rests on elemental Pt, and a hybrid is poorly suited to a metal with partly filled d bands.", "r²SCAN+rVV10": {"program": "VASP, shifted towards our DFT code", "charge": 0, "energy_eV": 3.5}, "HSE06": {"program": "our DFT code", "charge": 0, "energy_eV": 3.05, "by_charge_with_fermi_level_at_valence_band_top_eV": {"+1": 2.5, "0": 3.05, "−1": 4.59, "−2": 7.12}}, "rev-vdW-DF2": {"program": "VASP, shifted towards our DFT code", "charge": 0, "energy_eV": 3.34}, "agreement": {"on_the_sign": "they agree", "spread_eV": 0.45, "spread_as_percent_of_the_mean_size": 14}}, "explaining_quantities": {"about": "These are for the first supercell, and the charges that came out stable, except those whose energy is only an estimate. Each functional relaxes from the last one's structure, and stops once it's predicted to gain under 8 meV more (16 in r²SCAN, after its first step), so distances may be a few hundredths of an Å off its own minimum, or still the last one's. One k-point can split bonds that should be equal, by as much as 6% for a soft centre in a narrow gap, and so a splitting of that size doesn't show a real distortion. A guest's move off its site may be false too. Orbitals are Kohn–Sham ones at the supercell's one k-point, which misses the band edges, and count from that functional's own valence-band top with no correction for the cell's charge, so they aren't transition levels. The nearest atoms needn't all be bonded.", "host_band_edges_on_r²SCAN+rVV10's_structure_with_the_mean_potentials_aligned": {"r²SCAN+rVV10": {"valence_band_top_eV": 0.0, "conduction_band_bottom_eV": 2.4}, "HSE06": {"valence_band_top_eV": -0.29, "conduction_band_bottom_eV": 2.46}}, "host_static_permittivity_in_r²SCAN_principal_values": [7.9, 7.9, 7.9], "r²SCAN+rVV10": {"moments_and_shares": "within VASP's atomic spheres", "nearest_atoms_of_the_replaced_atom_Å": {"Te": [2.79, 2.78, 2.79, 2.79]}, "by_charge": {"+2": {"is_settled": false, "nearest_atoms_Å": {"Te": [2.61, 2.61, 2.61, 2.61]}, "guest_off_its_site_Å": 0.11, "largest_move_of_a_host_atom_Å": 0.32, "the_cell's_moment_μB": 0, "highest_filled_orbital": {"eV": -0.09, "percent_on_the_guest": 31}, "lowest_empty_orbital": {"eV": 0.29, "percent_on_the_guest": 41}}, "+1": {"is_settled": false, "nearest_atoms_Å": {"Te": [2.62, 2.62, 2.66, 2.66]}, "guest_off_its_site_Å": 0.25, "largest_move_of_a_host_atom_Å": 0.32, "the_cell's_moment_μB": 1, "moment_on_the_guest_μB": 0.38, "highest_filled_orbital": {"eV": 0.13, "percent_on_the_guest": 36}, "lowest_empty_orbital": {"eV": 0.64, "percent_on_the_guest": 44}}, "0": {"is_settled": false, "nearest_atoms_Å": {"Te": [2.65, 2.66, 2.7, 2.7]}, "guest_off_its_site_Å": 0.25, "largest_move_of_a_host_atom_Å": 0.24, "the_cell's_moment_μB": 2, "moment_on_the_guest_μB": 0.83, "highest_filled_orbital": {"eV": 0.52, "percent_on_the_guest": 43}, "lowest_empty_orbital": {"eV": 1.17, "percent_on_the_guest": 62}}, "-1": {"nearest_atoms_Å": {"Te": [2.67, 2.68, 2.68, 2.68]}, "guest_off_its_site_Å": 0.02, "largest_move_of_a_host_atom_Å": 0.2, "the_cell's_moment_μB": 1, "moment_on_the_guest_μB": 0.48, "highest_filled_orbital": {"eV": 1.23, "percent_on_the_guest": 65}, "lowest_empty_orbital": {"eV": 1.75, "percent_on_the_guest": 66}}, "-2": {"nearest_atoms_Å": {"Te": [2.65, 2.66, 2.66, 2.66]}, "guest_off_its_site_Å": 0.02, "largest_move_of_a_host_atom_Å": 0.15, "the_cell's_moment_μB": 0, "highest_filled_orbital": {"eV": 1.78, "percent_on_the_guest": 70}, "lowest_empty_orbital": {"eV": 3.28, "percent_on_the_guest": 2}}}}, "HSE06": {"moments_and_shares": "Hirshfeld's and Voronoi's, in our DFT code", "nearest_atoms_of_the_replaced_atom_Å": {"Te": [2.79, 2.78, 2.79, 2.79]}, "by_charge": {"+1": {"nearest_atoms_Å": {"Te": [2.59, 2.59, 2.64, 2.64]}, "guest_off_its_site_Å": 0.25, "largest_move_of_a_host_atom_Å": 0.33, "the_cell's_moment_μB": 1, "moment_on_the_guest_μB": 0.4, "highest_filled_orbital": {"eV": 0.07, "percent_on_the_guest": 20}, "lowest_empty_orbital": {"eV": 1.08, "percent_on_the_guest": 36}}, "0": {"no_atom_moved_in_this_functional": true, "nearest_atoms_Å": {"Te": [2.65, 2.66, 2.7, 2.7]}, "guest_off_its_site_Å": 0.25, "largest_move_of_a_host_atom_Å": 0.24, "the_cell's_moment_μB": 2, "moment_on_the_guest_μB": 0.94, "highest_filled_orbital": {"eV": 0.44, "percent_on_the_guest": 26}, "lowest_empty_orbital": {"eV": 1.66, "percent_on_the_guest": 45}}, "-1": {"no_atom_moved_in_this_functional": true, "nearest_atoms_Å": {"Te": [2.67, 2.68, 2.68, 2.68]}, "guest_off_its_site_Å": 0.02, "largest_move_of_a_host_atom_Å": 0.2, "the_cell's_moment_μB": 1, "moment_on_the_guest_μB": 0.56, "highest_filled_orbital": {"eV": 1.06, "percent_on_the_guest": 42}, "lowest_empty_orbital": {"eV": 2.37, "percent_on_the_guest": 50}}, "-2": {"no_atom_moved_in_this_functional": true, "nearest_atoms_Å": {"Te": [2.65, 2.66, 2.66, 2.66]}, "guest_off_its_site_Å": 0.02, "largest_move_of_a_host_atom_Å": 0.15, "the_cell's_moment_μB": 0, "highest_filled_orbital": {"eV": 1.74, "percent_on_the_guest": 48}, "lowest_empty_orbital": {"eV": 3.74, "percent_on_the_guest": 1}}}}, "DD-RSH-CAM": {"moments_and_shares": "Hirshfeld's and Voronoi's, in our DFT code", "nearest_atoms_of_the_replaced_atom_Å": {"Te": [2.78, 2.78, 2.78, 2.78]}, "by_charge": {"+2": {"nearest_atoms_Å": {"Te": [2.57, 2.57, 2.57, 2.57]}, "guest_off_its_site_Å": 0.13, "largest_move_of_a_host_atom_Å": 0.38, "the_cell's_moment_μB": 0, "highest_filled_orbital": {"eV": -0.23, "percent_on_the_guest": 9}, "lowest_empty_orbital": {"eV": 1.2, "percent_on_the_guest": 27}}, "+1": {"nearest_atoms_Å": {"Te": [2.59, 2.59, 2.63, 2.63]}, "guest_off_its_site_Å": 0.27, "largest_move_of_a_host_atom_Å": 0.34, "the_cell's_moment_μB": 1, "moment_on_the_guest_μB": 0.44, "highest_filled_orbital": {"eV": 0.0, "percent_on_the_guest": 16}, "lowest_empty_orbital": {"eV": 1.55, "percent_on_the_guest": 30}}, "0": {"no_atom_moved_in_this_functional": true, "nearest_atoms_Å": {"Te": [2.65, 2.65, 2.7, 2.7]}, "guest_off_its_site_Å": 0.25, "largest_move_of_a_host_atom_Å": 0.24, "the_cell's_moment_μB": 2, "moment_on_the_guest_μB": 1.03, "highest_filled_orbital": {"eV": 0.31, "percent_on_the_guest": 20}, "lowest_empty_orbital": {"eV": 2.35, "percent_on_the_guest": 47}}, "-1": {"nearest_atoms_Å": {"Te": [2.69, 2.69, 2.69, 2.69]}, "guest_off_its_site_Å": 0.01, "largest_move_of_a_host_atom_Å": 0.18, "the_cell's_moment_μB": 1, "moment_on_the_guest_μB": 0.64, "highest_filled_orbital": {"eV": 0.93, "percent_on_the_guest": 36}, "lowest_empty_orbital": {"eV": 3.23, "percent_on_the_guest": 54}}, "-2": {"no_atom_moved_in_this_functional": true, "nearest_atoms_Å": {"Te": [2.65, 2.65, 2.66, 2.66]}, "guest_off_its_site_Å": 0.02, "largest_move_of_a_host_atom_Å": 0.15, "the_cell's_moment_μB": 0, "highest_filled_orbital": {"eV": 1.69, "percent_on_the_guest": 44}, "lowest_empty_orbital": {"eV": 4.38, "percent_on_the_guest": 1}}}}}, "structure": {"host": {"relaxed_in": "r²SCAN+rVV10", "relaxed_by": "our DFT code", "cell": {"a": 6.458}, "sites": [["Mg", "3c", 0, 0.5, 0.5], ["Cd", "1a", 0, 0, 0], ["Te", "4e", 0.2529, 0.2529, 0.2529]], "starting_structure": "an ordered model of a disordered alloy, made by putting other elements into a structure from the Materials Project or the Crystallography Open Database and relaxing it with the learned potential PET-OMat"}, "defect_in_r²SCAN+rVV10": {"supercell_vectors_Å": [[6.458, -6.458, 6.458], [6.458, -6.458, -6.458], [6.458, 12.917, 0.0]], "the_16_nearest_atoms_from_the_guest_by_charge_Å": {"+2, not settled": [["Te", 1.74, -1.46, -1.27], ["Te", -1.72, 1.51, -1.25], ["Te", -1.66, -1.32, 1.52], ["Te", 1.65, 1.37, 1.5], ["Cd", -0.09, -3.05, -2.96], ["Cd", 0.1, 3.09, -2.95], ["Cd", -0.03, -3.11, 3.2], ["Cd", 0.04, 3.14, 3.2], ["Mg", -3.35, -0.02, -3.1], ["Mg", 3.37, 0.07, -3.11], ["Mg", -3.34, -3.17, 0.0], ["Mg", 3.35, 3.21, 0.0], ["Mg", 3.33, -0.12, 3.34], ["Mg", 3.4, -3.28, 0.2], ["Mg", -3.34, 0.16, 3.34], ["Mg", -3.39, 3.32, 0.21]], "+1, not settled": [["Te", 1.72, -1.67, -1.06], ["Te", -1.72, 1.68, -1.04], ["Te", 1.54, 1.49, 1.58], ["Te", -1.55, -1.48, 1.58], ["Cd", 0.04, 3.17, -2.81], ["Cd", -0.04, -3.17, -2.82], ["Mg", -3.22, -0.01, -2.81], ["Mg", 3.23, 0.03, -2.82], ["Cd", -0.01, -3.17, 3.35], ["Cd", 0.01, 3.19, 3.35], ["Mg", -3.29, -3.25, 0.18], ["Mg", 3.29, 3.27, 0.18], ["Mg", 3.2, -0.05, 3.36], ["Mg", -3.21, 0.06, 3.36], ["Mg", 3.4, -3.4, 0.36], ["Mg", -3.4, 3.42, 0.37]], "0, not settled": [["Te", 1.71, -1.62, -1.22], ["Te", -1.71, 1.64, -1.2], ["Te", -1.54, -1.43, 1.7], ["Te", 1.52, 1.46, 1.7], ["Cd", 0.0, -3.17, -2.88], ["Cd", -0.02, 3.18, -2.88], ["Mg", 3.23, 0.02, -2.91], ["Mg", -3.24, 0.01, -2.9], ["Mg", -3.21, -3.17, 0.25], ["Mg", 3.19, 3.2, 0.24], ["Cd", -0.02, -3.15, 3.39], ["Cd", 0.01, 3.17, 3.39], ["Mg", 3.31, -3.29, 0.31], ["Mg", 3.19, -0.02, 3.42], ["Mg", -3.21, 0.05, 3.43], ["Mg", -3.32, 3.32, 0.32]], "-1": [["Te", 1.63, -1.58, -1.42], ["Te", -1.63, 1.59, -1.4], ["Te", -1.64, -1.58, 1.42], ["Te", 1.6, 1.61, 1.41], ["Mg", 3.14, 0.04, 3.11], ["Cd", -0.05, -3.17, 3.1], ["Mg", 3.16, 0.0, -3.12], ["Mg", -3.17, 0.03, -3.11], ["Cd", 0.06, -3.16, -3.12], ["Cd", -0.08, 3.18, -3.11], ["Mg", -3.17, -0.01, 3.12], ["Cd", 0.03, 3.2, 3.1], ["Mg", -3.26, -3.27, -0.01], ["Mg", 3.24, 3.3, -0.02], ["Mg", 3.27, -3.27, -0.01], ["Mg", -3.3, 3.3, -0.01]], "-2": [["Te", -1.55, -1.52, 1.53], ["Te", 1.57, -1.5, -1.53], ["Te", -1.55, 1.53, -1.53], ["Te", 1.56, 1.54, 1.51], ["Mg", -3.14, -3.17, 0.04], ["Mg", -3.14, -0.03, 3.19], ["Cd", -0.05, -3.16, 3.18], ["Mg", 3.17, -3.17, -0.07], ["Mg", 3.15, 0.07, 3.18], ["Mg", 3.15, 3.21, 0.04], ["Cd", 0.08, 3.19, 3.17], ["Mg", -3.16, 3.2, -0.07], ["Mg", -3.16, 0.08, -3.21], ["Mg", 3.18, -0.04, -3.21], ["Cd", 0.15, -3.17, -3.22], ["Cd", -0.13, 3.2, -3.21]]}}}, "notes": {"on all the methods": ["Charges from +4 to −2 were calculated, in a supercell of 48 atoms whose images lie 11.2 Å apart. There, at one mean-value k-point, away from Γ, VASP relaxed 87 defect structures with PBEsol, and then, with r²SCAN+rVV10, the best at each charge that the defect held. A relaxation stops, often at its first step in the second functional, once it is predicted to gain under 4 meV more in the first or 8 meV in the second (16 after its first step), and that gain is counted. One that runs out of steps may have up to 50 meV left. The size correction (after Kumagai and Oba) uses a static permittivity of 7.9. Of the structures in PBEsol, 56 began from random distortions, at charges of +3, +2, +1, 0, −1 and −2. Where PBEsol left other forms near the best there, the lowest few were relaxed in r²SCAN+rVV10 too. Last, four in PBEsol began from the best structure of a nearby charge. That stage found no clearly lower state that is counted. Since the first supercell's size can decide between close structures, one more of them, at a charge of +2, was relaxed in r²SCAN+rVV10 in a larger one too. No clearly lower state came of that.", "Only the nearest neighbours are listed, so longer bonds may be left out.", "Every value leaves out spin–orbit coupling, which in r²SCAN+rVV10 narrows the host's gap by 0.26 eV (11%). It is strong in the 5d shell of Pt, so any level or spin that involves that shell is less sure.", "The host was relaxed with its symmetry kept. On a coarser k-mesh that both codes took, VASP's gap with the supercell's PAW files differs from our DFT code's in HSE06 by −0.081 eV (−3.0%), and in DD-RSH-CAM by −0.085 eV (−2.5%). The conduction-band bottom is set by our DFT code's gap, so depths below it from VASP's cells would change by as much against VASP's own.", "DD-RSH-CAM's share of exact exchange comes from the electronic permittivity in r²SCAN, and wasn't made self-consistent. Fitted to the screening in the random-phase approximation on r²SCAN's bands, its inverse range is 1.11 Å⁻¹.", "The search can still miss a lower structure. In 91 settled defects of a random sample, twelve further random starting structures at each charge that they held lowered the least energy at some Fermi level by over 0.1 eV in 11, in r²SCAN's first supercell. The median of those falls was 0.4 eV (17% of the gap), and the largest 1.9 eV. Counting unstable charges too, 27 of 424 states fell by over 0.1 eV. This record's values include no such further random structures.", "To scale any error here, 0.1 eV is 3.6% of this crystal's gap in HSE06. The tests and other runs of ours that the methods' notes cite mostly used earlier builds of the programs."], "on r²SCAN+rVV10": ["Aligned by the mean electrostatic potential, HSE06's valence-band top lies 0.29 eV below r²SCAN+rVV10's, and its conduction-band bottom 0.06 eV above r²SCAN+rVV10's, whose gap is 2.40 eV with the supercell's settings. Unless it is said below, a deep level stays put while those edges move, so its depth changes by that edge's shift.", "With r²SCAN+rVV10, VASP also relaxed the states that are stable or nearly so in a larger supercell, of 96 atoms whose images lie 15.8 Å apart, and corrected them likewise. That changed their energies by −0.05 eV at +2, +0.03 eV at +1, 0.00 eV at 0, 0.00 eV at −1 and −0.01 eV at −2. The results include those changes, while the structures and the relaxation that follows a capture are the first cell's. Any other charge takes the change of the nearest one that was repeated. Counting from the valence-band top, the first cell alone gave (+2/+1) at 0.02 eV; (+1/0) at 0.71 eV; (0/−1) at 1.67 eV; (−1/−2) at 2.52 eV.", "At a charge of +2, it has 4 Te at 2.61 Å, where Mg had 4 Te at 2.79 Å. At a charge of +1, with one unpaired electron and 54% of the atoms' spin on one Pt, it has 4 Te at 2.62 to 2.66 Å, where Mg had 4 Te at 2.79 Å, and lies 0.3 Å off the site. At a charge of 0, with two unpaired electrons and 60% of the atoms' spin on one Pt, it has 4 Te at 2.65 to 2.70 Å, where Mg had 4 Te at 2.79 Å. At a charge of −1, with one unpaired electron and 67% of the atoms' spin on one Pt, it has 4 Te at 2.68 Å, where Mg had 4 Te at 2.79 Å. At a charge of −2, it has 4 Te at 2.66 Å, where Mg had 4 Te at 2.79 Å.", "At a charge of −1 the defect can capture a hole from the valence-band top, which frees 1.67 eV. The atoms then move, by 5.6 amu^½ Å in mass-weighted distance, and give 0.28 eV to phonons, so the emission peaks at 1.39 eV. Of that relaxation, 0.09 eV is the correction for the cell's size, mostly for the ions' polarisation beyond it. The motion and its forces are only those within the cell. By the forces that set off that motion, the phonons' mean energy is 17 meV, and so the Huang–Rhys factor is 16. That makes the band 0.16 eV wide at half its height in the cold, and 0.29 eV at 300 K. The two states' parabolas cross 1.7 eV up, which is the classical barrier to capture without light. Any error in HSE06's gap passes into these energies. Stiff modes rule the phonons' mean energy, so the Huang–Rhys factor is a lower bound. This isn't the light of a transition within Pt's own d or f shells, which wasn't calculated. In our tests of an earlier version of this method in GaN, emission peaks were 0.15 to 0.9 eV too low, or 4 to 26% of its gap.", "Where Pt has a partly filled d or f shell, its levels are less sure, since r²SCAN misplaces such a shell. The spin isn't settled, since in the first supercell, with two unpaired electrons the charge of +2 lies only about 0.02 eV higher than with none; and with three unpaired electrons the charge of +1 lies only about 0.01 eV higher than with one; and with no unpaired electrons the charge of 0 lies only about 0.08 eV higher than with two. That near the valence-band top, and at so high a charge, (+2/+1) may not lie in the gap at all, given the error of the correction for the cell's size. That near the conduction-band bottom, and at so high a charge, (−1/−2) may not lie in the gap at all, given the error of the correction for the cell's size.", "With the Fermi level at the valence-band top, the formation energy is 4.01 eV at a charge of +4. By these runs that charge is never stable, and in a larger cell the defect may not keep it.", "At a charge of +3, where it isn't stable, the last carriers may be the band's own, which only so small a cell holds near the defect. The size correction reaches 1.6 eV in the first supercell, so the energy at a charge of +3 is less sure. The level (+2/+1) lies inside r²SCAN's own valence band, and would leave the gap if it moved with that edge to HSE06's. HSE06 often makes so wide a gap too narrow, by a few tenths of an eV or, in the widest, by over 2 eV, so levels may lie further from one edge or both than is given, and one just inside the true gap may be missed. The edges' error also passes into the formation energies of charged states, and of those with a shallow or localised carrier.", "The formation energies count from the elements at 0 K, and not from a real growth, since a compound that limits that is held out so that predictions can be checked on it. So they don't tell how readily the defect forms, and may be below zero."], "on HSE06": ["Our DFT code then relaxed the perfect cell and ten of the defect's structures in HSE06, on the same lattice but without dispersion forces. The perfect cell's atoms hardly moved. The valence-band top and the gap of 2.75 eV are HSE06's by our DFT code for the crystal's own cell, whose atoms were relaxed likewise, but on a k-mesh and with its symmetry kept. That hardly changed the gap.", "At each structure's end our DFT code searched for a lower electronic state, with the net spin free. The atoms were held in that search, so it can miss a state that is lower only once they have moved. For the states that count it found none more than 0.03 eV lower.", "With r²SCAN+rVV10, VASP also relaxed the states that are stable or nearly so in a larger supercell, of 96 atoms whose images lie 15.8 Å apart, and corrected them likewise. That changed their energies by −0.05 eV at +2, +0.03 eV at +1, 0.00 eV at 0, 0.00 eV at −1 and −0.01 eV at −2. HSE06 wasn't run in that cell, and its energies at those charges are given the same changes. Any other charge takes the change of the nearest one that was repeated.", "As the Fermi level rises through the gap, the defect's charge goes from +1 to 0, then −1, then −2. (+1/0) lies 0.55 eV above the valence-band top and 2.20 eV below the conduction-band bottom. (0/−1) lies 1.54 eV above the valence-band top and 1.21 eV below the conduction-band bottom. (−1/−2) lies 2.52 eV above the valence-band top and 0.23 eV below the conduction-band bottom.", "Counting from the valence-band top, the study from r²SCAN+rVV10's energies, in the same gap, has (+2/+1) at 0.10 eV; (+1/0) at 0.67 eV; (0/−1) at 1.67 eV; (−1/−2) at 2.50 eV.", "At a charge of +1, with one unpaired electron and 74% of the atoms' spin on one Pt and two Te, it has 4 Te at 2.59 to 2.64 Å, where Mg had 4 Te at 2.79 Å, and lies 0.3 Å off the site. At a charge of 0, with two unpaired electrons and 47% of the atoms' spin on one Pt, it has 4 Te at 2.65 to 2.70 Å, where Mg had 4 Te at 2.79 Å. At a charge of −1, with one unpaired electron and 56% of the atoms' spin on one Pt, it has 4 Te at 2.68 Å, where Mg had 4 Te at 2.79 Å. At a charge of −2, it has 4 Te at 2.66 Å, where Mg had 4 Te at 2.79 Å.", "The defect's own relaxation in HSE06 gained 0.04 eV at +4, 0.03 eV at +3, 0.02 eV at +2, 0.01 eV at +1, 0.00 eV at 0, 0.00 eV at −1 and 0.00 eV at −2.", "At a charge of −1 the defect can capture a hole from the valence-band top, which frees 1.54 eV. The atoms then move, by 5.6 amu^½ Å in mass-weighted distance, and give 0.29 eV to phonons, so the emission peaks at 1.26 eV. Of that relaxation, 0.09 eV is the correction for the cell's size, mostly for the ions' polarisation beyond it. The motion and its forces are only those within the cell. By the forces that set off that motion, the phonons' mean energy is 17 meV, and so the Huang–Rhys factor is 17. That makes the band 0.17 eV wide at half its height in the cold, and 0.29 eV at 300 K. The two states' parabolas cross 1.4 eV up, which is the classical barrier to capture without light. Any error in HSE06's gap passes into these energies. Stiff modes rule the phonons' mean energy, so the Huang–Rhys factor is a lower bound. This isn't the light of a transition within Pt's own d or f shells, which wasn't calculated. This hybrid's light, as it's calculated here, wasn't checked against measurement.", "Where Pt has a partly filled d or f shell, its levels are less sure, since its starting structures and spins come from semilocal functionals, and a hybrid too can misplace such a shell. That near the conduction-band bottom, and at so high a charge, (−1/−2) may not lie in the gap at all, given the error of the correction for the cell's size.", "HSE06 often makes so wide a gap too narrow, by a few tenths of an eV or, in the widest, by over 2 eV, so levels may lie further from one edge or both than is given, and one just inside the true gap may be missed."], "on DD-RSH-CAM": ["Our DFT code then relaxed the perfect cell and ten of the defect's structures in DD-RSH-CAM, on the same lattice but without dispersion forces. The perfect cell's atoms moved by up to 0.01 Å, which gained 0.00 eV, and the defect's structures were given the same moves beforehand. The valence-band top and the gap of 3.36 eV are DD-RSH-CAM's by our DFT code for the crystal's own cell, whose atoms were relaxed likewise, but on a k-mesh and with its symmetry kept. That narrowed the gap by 0.01 eV. DD-RSH-CAM's share of exact exchange falls from 100% at short range to 18% at long range, which is the inverse of the crystal's electronic permittivity, and is half way between at 0.4 Å.", "At each structure's end our DFT code searched for a lower electronic state, with the net spin free. The atoms were held in that search, so it can miss a state that is lower only once they have moved. For the states that count it found none more than 0.03 eV lower.", "With r²SCAN+rVV10, VASP also relaxed the states that are stable or nearly so in a larger supercell, of 96 atoms whose images lie 15.8 Å apart, and corrected them likewise. That changed their energies by −0.05 eV at +2, +0.03 eV at +1, 0.00 eV at 0, 0.00 eV at −1 and −0.01 eV at −2. DD-RSH-CAM wasn't run in that cell, and its energies at those charges are given the same changes. Any other charge takes the change of the nearest one that was repeated.", "As the Fermi level rises through the gap, the defect's charge goes from +2 to +1, then 0, then −1, then −2. (+2/+1) lies 0.11 eV above the valence-band top and 3.24 eV below the conduction-band bottom. (+1/0) lies 0.68 eV above the valence-band top and 2.67 eV below the conduction-band bottom. (0/−1) lies 1.80 eV above the valence-band top and 1.55 eV below the conduction-band bottom. (−1/−2) lies 2.94 eV above the valence-band top and 0.41 eV below the conduction-band bottom.", "Counting from the valence-band top, the study from r²SCAN+rVV10's energies, in HSE06's gap of 2.8 eV, has (+2/+1) at 0.10 eV; (+1/0) at 0.67 eV; (0/−1) at 1.67 eV; (−1/−2) at 2.50 eV. That puts (+2/+1) 2.65 eV, (+1/0) 2.08 eV, (0/−1) 1.09 eV and (−1/−2) 0.25 eV below HSE06's conduction-band bottom.", "At a charge of +2, it has 4 Te at 2.57 Å, where Mg had 4 Te at 2.78 Å. At a charge of +1, with one unpaired electron and 44% of the atoms' spin on one Pt, it has 4 Te at 2.59 to 2.63 Å, where Mg had 4 Te at 2.78 Å, and lies 0.3 Å off the site. At a charge of 0, with two unpaired electrons and 51% of the atoms' spin on one Pt, it has 4 Te at 2.65 to 2.70 Å, where Mg had 4 Te at 2.78 Å. At a charge of −1, with one unpaired electron and 64% of the atoms' spin on one Pt, it has 4 Te at 2.69 Å, where Mg had 4 Te at 2.78 Å. At a charge of −2, it has 4 Te at 2.65 Å, where Mg had 4 Te at 2.78 Å.", "The defect's own relaxation in DD-RSH-CAM gained 0.07 eV at +4, 0.05 eV at +3, 0.03 eV at +2, 0.01 eV at +1, 0.00 eV at 0, 0.01 eV at −1 and 0.00 eV at −2.", "At a charge of −1 the defect can capture a hole from the valence-band top, which frees 1.80 eV. The atoms then move, by 5.6 amu^½ Å in mass-weighted distance, and give 0.31 eV to phonons, so the emission peaks at 1.49 eV. Of that relaxation, 0.09 eV is the correction for the cell's size, mostly for the ions' polarisation beyond it. The motion and its forces are only those within the cell. By the forces that set off that motion, the phonons' mean energy is 19 meV, and so the Huang–Rhys factor is 17. That makes the band 0.18 eV wide at half its height in the cold, and 0.31 eV at 300 K. The two states' parabolas cross 1.8 eV up, which is the classical barrier to capture without light. Any error in DD-RSH-CAM's gap passes into these energies. Stiff modes rule the phonons' mean energy, so the Huang–Rhys factor is a lower bound. This isn't the light of a transition within Pt's own d or f shells, which wasn't calculated. This hybrid's light, as it's calculated here, wasn't checked against measurement.", "Where Pt has a partly filled d or f shell, its levels are less sure, since its starting structures and spins come from semilocal functionals, and a hybrid too can misplace such a shell. That near the valence-band top, and at so high a charge, (+2/+1) may not lie in the gap at all, given the error of the correction for the cell's size."]}, "run_times": ["HSE06 single point, with a search for lower states, in our DFT code, 2 runs (48 atoms): 219 to 1,396 s each on 8 vCPUs (AMD EPYC, Intel Xeon).", "HSE06 relaxation, with a search for lower states, in our DFT code, 11 runs (48 atoms): 130 to 886 s each on 8 vCPUs (AMD EPYC, Intel Xeon).", "HSE06 band edges of the host in our DFT code, 2 runs (8 atoms): 9 to 11 s each on 16 vCPUs (AMD EPYC).", "HSE06 relaxation of the host's own cell in our DFT code (8 atoms): 12 s on 8 vCPUs (Intel Xeon).", "DD-RSH-CAM single point, with a search for lower states, in our DFT code, 2 runs (48 atoms): 329 to 1,002 s each on 8 vCPUs (AMD EPYC).", "DD-RSH-CAM relaxation, with a search for lower states, in our DFT code, 11 runs (48 atoms): 253 to 2,303 s each on 8 vCPUs (AMD EPYC, Intel Xeon).", "DD-RSH-CAM band edges of the host in our DFT code, 2 runs (8 atoms): 10 to 13 s each on 16 vCPUs (AMD EPYC).", "DD-RSH-CAM relaxation of the host's own cell in our DFT code (8 atoms): 51 s on 8 vCPUs (Intel Xeon).", "HSE06 single point of a reference in our DFT code, 2 runs (1 to 2 atoms): 9 to 37 s each on 8 vCPUs (AMD EPYC, Intel Xeon).", "r²SCAN+rVV10 single point, with a search for lower states, in our DFT code, 6 runs (48 atoms): 95 to 576 s each on 8 vCPUs (Intel Xeon).", "r²SCAN+rVV10 single point of a reference in our DFT code, 2 runs (1 to 2 atoms): 4 to 14 s each on 8 vCPUs (AMD EPYC, Intel Xeon).", "G₀W₀ of the host in our DFT code (8 atoms): 13 s on 16 vCPUs (Intel Xeon).", "G₀W₀ of a doped supercell in our DFT code, 2 runs (48 atoms): 201 to 922 s each on 16 vCPUs (Intel Xeon)."]}